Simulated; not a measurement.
{"material": "amorphous Si₆₄C₂₉O₇ at 2.610 g/cm³", "nominal_atomic_percent": {"C": 29.0, "O": 7.0, "Si": 64.0}, "how_its_cells_were_made": "Learned potentials (NEPs) cooled 6 melts of about 100 atoms (starting temperature 3200 to 3600 K) at 7.6 to 130 K/ps, at the stated density. Of several coolings of each, the amorphous one of lowest energy was annealed by the learned potential PET-MAD. The amorphous ones were 6 from the NEP fitted to PBEsol. VASP, in r²SCAN+rVV10 without spin, then relaxed each glass's atoms at 0 K. Springs hindered gas molecules from forming while it was hot, and O from bonding to C or H. The density is an input. So fast a quench leaves far more dangling bonds than a real film has, and the composition may really crystallise or unmix.", "cell": "Number 6 of 6. One cell's values scatter about the glass's.", "atoms_in_the_cell": {"C": 29, "O": 7, "Si": 64}, "structure": {"method": "A learned potential's quench, last relaxed in r²SCAN+rVV10 by our DFT code.", "cubic_cell_side_angstrom": 11.283, "positions_angstrom": {"C": [[2.01, 10.78, 10.76], [4.04, 1.59, 9.59], [4.18, 4.47, 2.68], [10.93, 2.63, 2.02], [1.27, 4.62, 3.58], [6.59, 10.9, 2.5], [2.92, 11.19, 5.79], [2.4, 2.55, 0.95], [2.18, 2.2, 3.98], [0.02, 9.98, 6.83], [4.95, 4.5, 11.03], [5.02, 10.45, 11.26], [5.08, 1.16, 4.62], [9.11, 0.71, 7.54], [1.1, 1.18, 8.05], [5.34, 2.03, 0.95], [5.85, 0.4, 7.4], [6.65, 3.27, 8.36], [10.94, 1.99, 5.13], [10.0, 3.54, 7.64], [6.58, 9.12, 9.05], [7.18, 0.77, 10.06], [0.17, 4.41, 10.56], [0.7, 11.15, 2.39], [4.7, 8.66, 6.77], [10.21, 10.78, 9.73], [7.7, 2.26, 5.63], [4.69, 9.38, 4.21], [3.51, 11.26, 2.35]], "O": [[7.75, 9.71, 0.27], [0.35, 1.64, 10.7], [3.62, 2.31, 6.95], [2.46, 3.71, 8.93], [3.88, 10.21, 8.71], [7.3, 10.71, 5.3], [9.32, 2.4, 10.06]], "Si": [[7.0, 2.13, 0.08], [2.61, 3.46, 2.69], [3.69, 9.39, 2.65], [10.61, 1.83, 7.06], [7.47, 3.39, 2.48], [10.22, 6.55, 6.42], [11.19, 5.79, 0.63], [9.0, 6.9, 8.33], [5.19, 0.28, 1.53], [9.25, 1.64, 2.14], [5.31, 9.93, 7.92], [8.22, 5.67, 10.12], [3.77, 6.37, 2.25], [3.93, 5.94, 5.67], [8.32, 7.55, 2.54], [1.64, 8.22, 4.85], [3.97, 2.7, 11.11], [0.5, 1.47, 3.43], [6.87, 6.49, 4.15], [0.17, 4.67, 7.05], [1.36, 11.14, 6.79], [0.65, 2.88, 0.39], [8.1, 8.84, 7.98], [5.44, 3.85, 1.46], [10.37, 9.39, 11.05], [9.02, 4.56, 3.74], [10.86, 8.66, 5.66], [5.28, 7.87, 5.12], [4.29, 7.09, 7.72], [8.91, 0.92, 9.42], [9.88, 3.86, 9.53], [2.1, 0.46, 1.22], [1.21, 9.25, 2.77], [5.91, 1.62, 8.81], [1.07, 3.38, 5.05], [3.74, 11.07, 10.11], [1.48, 8.86, 10.72], [4.42, 1.0, 6.33], [9.19, 2.36, 4.47], [4.87, 8.67, 0.76], [0.63, 0.37, 9.75], [2.61, 7.01, 9.47], [2.76, 2.21, 8.35], [6.08, 7.24, 9.34], [9.88, 10.33, 7.91], [7.52, 0.62, 6.46], [10.23, 10.68, 1.84], [4.43, 6.46, 11.0], [9.99, 8.93, 3.44], [3.34, 0.8, 4.05], [6.28, 2.58, 4.42], [10.98, 4.48, 2.58], [7.93, 3.55, 7.05], [1.69, 7.33, 1.18], [8.25, 5.53, 5.73], [1.35, 4.94, 9.13], [6.54, 4.06, 10.02], [6.99, 9.31, 1.73], [6.68, 10.34, 10.47], [2.21, 6.17, 4.06], [5.24, 4.66, 4.26], [3.46, 9.44, 5.61], [9.31, 7.17, 0.35], [6.04, 10.81, 4.19]]}}, "density": {"method": "It's an input.", "g_per_cm3": 2.61}, "pressure": {"method": "The static pressure at that density, in r²SCAN+rVV10 by our DFT code.", "known_error": "It was within 1.5 GPa of VASP's in 19 films. It depends on the quench, and isn't a prediction of a deposited film's stress.", "gpa": -2.6}, "thermal_conductivity": {"method": "Calculated by the harmonic theory of Allen and Feldman, in r²SCAN+rVV10 without spin, by our plane-wave PAW DFT code. That relaxed the cell's atoms again at its volume, to 0.003 eV/Å, and found its force constants by perturbation theory, at 500 eV and the k-point (¼, ¼, ¼). They were interpolated to 4×4×4 wavevectors. The long-ranged forces of the Born charges are left out in this cell, where the filled and empty levels at that k-point, which may be a defect's, lie within 0.5 eV, and the levels there are smeared by 0.05 eV. A mode's diffusivity sums its couplings to the others by the heat flux, and we gave that sum's delta function a Gaussian's standard deviation of 1.4 meV, which is four spacings of the lower half of the modes. The modes have Bose–Einstein statistics, and the structure is frozen at every temperature. Anharmonicity, the long free paths of sound waves, any electrons' heat and a film's interfaces are left out.", "known_error": "It failed its check, and can read far too low. For 17 films of silicon nitride, silicon and carbon at room temperature, it gave a median 0.7 of the measured value, and 0.4 to 1.0 for eight in ten. It told them apart no better than one constant does. Hydrogenated silicon came out at a third of the measured value, and a bulk diamond-like carbon at under a tenth. Three carbon films read 0.8 to 1.5 at room temperature, and 0.4 to 0.9 at 100 K.", "cautions": ["Some of these results are doubtful; see the notes after them."], "at_300_k_w_per_m_k": 0.854, "along_x_y_and_z_at_300_k_w_per_m_k": [0.839, 0.786, 0.937], "by_temperature_w_per_m_k": {"100 K": 0.409, "150 K": 0.599, "200 K": 0.722, "250 K": 0.801, "300 K": 0.854, "400 K": 0.916, "500 K": 0.949, "600 K": 0.969}, "notes_on_the_results": {"cautions": ["In this cell, halving or doubling the Gaussian changes the value at 100 K by 12%."]}}, "run_times": ["r²SCAN+rVV10 relaxation, perturbation theory and Allen–Feldman sums in our DFT code (100 atoms): 527 s on 16 vCPUs (AMD EPYC)."]}